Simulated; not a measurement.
{"formula": "SrMnO3", "space_group": "Pm-3m", "property": "magnetic ground state among collinear orders", "method": {"name": "r²SCAN+U (U = 1.7 eV on Mn)", "program": "dft", "known_error": "On oxides and halides with a U in our tests, it told rightly whether a magnet has a net moment or is an antiferromagnet in 158 of 184, missed measured ordered moments by 0.3 μB on average, and gave an order to 10 of 11 that really have none. Its competing phases and elements may have used one too. Put on one zero, their energies agreed within 0.13 meV per atom in nine of ten, but about one magnetic run in fifty ended in another state."}, "notes": ["The moments are spins alone, and a site's is that within a sphere whose radius is about 0.4 of its atom's shortest bond.", "In our tests on oxides, the gap in r²SCAN with a U missed measured ones by 0.5 eV on average, and was about as often too wide as too narrow."], "caution": "Some of these results are doubtful; see the notes after them.", "values": {"magnetic_order": "antiferromagnetic", "kind_of_order_is_decided_in_this_method": true, "net_moment_μB_per_formula_unit": 0.0, "site_moments_μB": {"Mn": [2.51, -2.51]}, "list_of_orders": [{"order": "the ground state's order (spins opposed in all of the Mn–Mn pairs at 3.81 Å)", "energy_meV_per_magnetic_atom": -70}, {"order": "spins opposed in 2/3 of the Mn–Mn pairs at 3.81 Å", "energy_meV_per_magnetic_atom": -53}, {"order": "spins opposed in 1/3 of the Mn–Mn pairs at 3.81 Å", "energy_meV_per_magnetic_atom": -27}, {"order": "parallel spins", "energy_meV_per_magnetic_atom": 0}]}, "structure": {"cell": {"a": 3.798}, "sites": [["Sr", "1a", 0, 0, 0], ["Mn", "1b", 0.5, 0.5, 0.5], ["O", "3c", 0, 0.5, 0.5]], "relaxed_in": "r²SCAN+U (U = 1.7 eV on Mn)", "starting_structure": "a calculated one from the Materials Project"}, "ground_state": {"method": "r²SCAN+U", "program": "dft", "energy_above_hull_meV_per_atom": 40}, "notes_on_the_results": {"notes": ["By their coarse meshes of k-points, the list's energies can be several meV off.", "The crystal lies 40 meV per atom above another structure of this formula, one from the Materials Project in space group C222_1.", "Spins are opposed in all of the Mn–Mn pairs at 3.80 Å and in none at 5.37 Å. The spins form alternating (111) layers, 2.2 Å apart. The pairs that O bridges at over 140° are Mn–O–Mn at 3.80 Å (180°), all opposed.", "This is the lowest state found from nine collinear starts. The list's distances and energies, per Mn, are from rougher runs with fewer k-points, on the structure relaxed from parallel spins. With the two compared states relaxed and with the full k-points, this state lies 75 meV per Mn below parallel spins. The list leaves out the state without moments, which lies at +2509. In the list, the states at −27 and 0 are metals."]}}